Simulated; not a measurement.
{"formula": "BaCO3", "space_group": "Pnma", "property": "relaxed structure and ground state", "method": {"name": "AM05", "program": "VASP 6.6.1", "in_general": "The crystal is relaxed with density functional theory in VASP, a plane-wave PAW code, using AM05, a GGA functional, with spin. DFT starts from a learned potential's guess (PET-MAD or PET-OMat) where that lies near the starting structure, and from the starting structure too where the guess goes far. A few collinear magnetic orders are tried wherever a moment survives, and the relaxation keeps the starting symmetry unless such an order lowers it. All this is at 0 K, for perfectly ordered crystals, without zero-point energy, spin–orbit coupling, a Hubbard U or long-range dispersion forces. VASP gives the energies, forces and stresses, and our own optimiser moves the atoms and the cell, with the stress corrected for the finite cutoff."}, "values": {"volume_Å3_per_atom": 15.28, "density_g_per_cm3": 4.29, "band_gap_eV": 4.49, "least_direct_gap_eV": 4.49, "magnetic_order": "none"}, "structure": {"cell": {"a": 6.476, "b": 5.305, "c": 8.894}, "sites": [["Ba", "4c", 0.2463, 0.25, 0.0839], ["C", "4c", 0.0793, 0.25, 0.7442], ["O", "4c", 0.0857, 0.25, 0.5989], ["O", "8d", 0.0802, 0.0389, 0.817]], "relaxed_in": "AM05", "starting_structure": "a measured one from the Crystallography Open Database", "before_relaxation": {"space_group": "Pnma", "cell": {"a": 6.434, "b": 5.315, "c": 8.904}, "sites": [["Ba", "4c", 0.2456, 0.25, 0.0836], ["C", "4c", 0.0783, 0.25, 0.7444], ["O", "4c", 0.0894, 0.25, 0.5989], ["O", "8d", 0.082, 0.0399, 0.8168]]}}, "measured": ["Measured at an unlisted temperature: a = 6.434 Å, b = 5.315 Å and c = 8.904 Å (Antao and Hassan, The Canadian Mineralogist, 2009; COD 9013804). The relaxed volume is 0.3% larger. In the measured cell, the relaxed fractional coordinates put every atom within 0.03 Å of its measured place."], "notes_on_the_results": {"notes": ["Relaxed BaCO₃: space group Pnma, 20 atoms in the primitive cell, 15.28 Å³ per atom, 4.29 g/cm³", "Neighbours: Ba has 9 O at 2.73 to 2.87 Å. C has 3 O at 1.29 Å. O1 has 1 C at 1.29 Å and 3 Ba (1 at 2.73 and 2 at 2.87 Å). O2 has 1 C at 1.29 Å and 3 Ba (1 at 2.76, 1 at 2.81 and 1 at 2.84 Å). The shortest Ba–C distance is 3.21 Å.", "Elemental C couldn't be calculated in AM05, so there is no formation energy.", "Elemental O couldn't be calculated in AM05, so there is no formation energy.", "Magnetism: no moments survive from a start with parallel spins.", "Band gap (AM05): 4.49 eV, direct, at Γ."]}, "run_times": {"this_calculation": ["VASP, AM05 single point, 2 runs (20 atoms): 73 s (18 k-points, spin-polarised, light settings) and 78 s (72 k-points) on 32 vCPUs (AMD EPYC).", "The learned potential PET-OMat, finite-difference Hessian to precondition DFT's relaxation (20 atoms): 12 s on 4 vCPUs (AMD EPYC).", "VASP, AM05 relaxation (20 atoms, 18 k-points, 3 steps): 1.8 min on 32 vCPUs (AMD EPYC).", "VASP, AM05 single point with band energies (20 atoms, 36 k-points, bands at 76 k-points): 2.2 min on 32 vCPUs (AMD EPYC).", "Together these used 3.5 vCPU-hours."]}}